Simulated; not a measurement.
{"formula": "TmMoO4Cl", "space_group": "C2/m", "property": "band gap", "method": {"name": "HSE06, without phonons or spin–orbit coupling", "program": "our DFT code", "known_error": "In our tests on 25 oxides of early transition metals to which it gave 2 to 4 eV, HSE06 missed the measured gap, mostly an edge of absorption, by 0.4 eV on average, and was usually too wide."}, "notes": ["HSE06's band edges were sought on its k-mesh, at points where the ground state's bands lie at or near their edges, and where its own levels pointed to a narrower gap. So a place that symmetry doesn't fix is usually taken from those bands, and is only rough.", "Real 4f levels can lie within the gap, and absorb light below it.", "Coordinates of k are in the reciprocal axes of the conventional cell.", "The remaining notes are on the crystal's structure and ground state.", "Tm is calculated as trivalent, with its 4f electrons held in the core, so their moment and levels are left out. Its PAW file is pslibrary's, regenerated with an added f projector that was set by agreement with VASP."], "structure": {"cell": {"a": 10.124, "b": 7.128, "c": 6.766, "beta": 107.53}, "sites": [["Tm", "4i", 0.2229, 0, 0.1105], ["Mo", "4i", 0.3626, 0, 0.7314], ["O", "4i", 0.2958, 0, 0.4626], ["O", "4i", 0.456, 0, 0.1973], ["O", "8j", 0.2013, 0.3081, 0.1541], ["Cl", "4i", 0.0091, 0, 0.7648]], "relaxed_in": "r²SCAN", "starting_structure": "a calculated one from the Materials Project"}, "values": {"band_gap_eV": 3.74, "gap_type": "indirect", "valence_top_at": "zone-boundary point k = (0.5, 0.5, 0)", "conduction_bottom_at": "zone-boundary point k = (0, 0, 0.5)", "least_direct_gap_eV": 4.1, "least_direct_gap_at": "near k = (0, 0, 0.08)"}, "ground_state": {"method": "r²SCAN", "program": "our DFT code", "energy_above_hull_meV_per_atom": 0, "band_gap_eV": 2.89, "magnetic_order_without_4f_moments": "none"}, "run_times": {"this_property": ["Our DFT code, HSE06 single point with band energies (14 atoms, 48 k-points, bands at 5 k-points): 93 s on 16 vCPUs (AMD EPYC)."]}}